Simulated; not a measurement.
{"formula": "Rb2CrBrCl3", "space_group": "Aea2", "property": "magnetic ground state among collinear orders", "method": {"name": "r²SCAN+U+rVV10 (U = 1 eV on Cr)", "program": "dft", "known_error": "On oxides and halides with a U in our tests, it told rightly whether a magnet has a net moment or is an antiferromagnet in 158 of 184, missed measured ordered moments by 0.3 μB on average, and gave an order to 10 of 11 that really have none. Its competing phases and elements may have used any of our builds. Put on one zero, their energies agreed within 0.13 meV per atom in nine of ten, but about one magnetic run in fifty ended in another state."}, "notes": ["The moments are spins alone, and a site's is that within a sphere whose radius is about 0.4 of its atom's shortest bond.", "In our tests on five chlorides and bromides, the gap in r²SCAN with a U was up to 1.5 eV too narrow."], "caution": "Some of these results are doubtful; see the notes after them.", "values": {"magnetic_order": "ferromagnetic", "kind_of_order_is_decided_in_this_method": false, "net_moment_μB_per_formula_unit": 4.0, "magnetisation_T": 0.23, "site_moments_μB": {"Cr": 3.47}, "list_of_orders": [{"order": "parallel spins", "energy_meV_per_magnetic_atom": 0}, {"order": "spins opposed in none of the Cr–Cr pairs at 5.06 Å and all at 8.82 Å", "energy_meV_per_magnetic_atom": 0.1}, {"order": "spins opposed in 1/4 of the Cr–Cr pairs at 5.06 Å and 1/4 at 8.82 Å", "energy_meV_per_magnetic_atom": 21}, {"order": "spins opposed in half of the Cr–Cr pairs at 5.06 Å and none at 8.82 Å", "energy_meV_per_magnetic_atom": 40}, {"order": "spins opposed in all of the Cr–Cr pairs at 5.06 Å and none at 8.82 Å", "energy_meV_per_magnetic_atom": 88}]}, "measured": ["Measured on Rb2CrCl3Br (phase not stated): saturation magnetisation 0.225 T."], "structure": {"cell": {"a": 7.157, "b": 7.157, "c": 16.132}, "sites": [["Rb", "4a", 0, 0, 0], ["Rb", "4a", 0, 0, 0.2749], ["Cr", "4a", 0, 0, 0.6317], ["Br", "4a", 0, 0, 0.7937], ["Cl", "4a", 0, 0, 0.4808], ["Cl", "8b", 0.2358, 0.2358, 0.6339]], "relaxed_in": "r²SCAN+U+rVV10 (U = 1 eV on Cr)", "starting_structure": "a calculated one from the Materials Project"}, "ground_state": {"method": "r²SCAN+U+rVV10", "program": "dft", "energy_above_hull_meV_per_atom": 2}, "notes_on_the_results": {"notes": ["By their coarse meshes of k-points, the list's energies can be several meV off.", "The magnetic order is undecided, since the lowest states are too close to rank with confidence. One of them has opposed spins and no net moment, and the values are for another. The pairs that Cl bridges at over 140° are Cr–Cl–Cr at 5.06 Å (178°).", "This is the lowest state found from nine collinear starts. The list's distances and energies, per Cr, are from rougher runs with fewer k-points, on the structure relaxed from parallel spins. With the full k-points, and relaxed only where that promised a gain, the best other state lies 0.1 meV per Cr higher. The gap depends on the order: in r²SCAN+U+rVV10 and on the same k-points, another state, with opposed spins and no net moment, has a gap that is 0.05 eV wider. The list leaves out further states, from +40 up.", "The electrons with a U may settle in several states, and this is the lowest that a search found in this cell."]}}